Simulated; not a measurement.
{"formula": "HgBeTe2", "space_group": "I-42d", "property": "point defect", "of": {"defect": "Al on Be's site"}, "method": {"name": "DD-RSH-CAM supercell at one k-point, with the atoms held where r²SCAN+rVV10 left them after a search in PBEsol, and corrected for its size", "program": "VASP 6.6.1, with our DFT code for the band gap and the permittivities, and pydefect 0.10.1 for the correction", "known_error": "Seventeen donors' levels were 0.19 eV from measured ones on average, but the six deeper than 0.1 eV were 0.4 off and the worst 1.7."}, "notes": ["Charges from +1 to −1 were calculated, in a supercell of 48 atoms whose images lie 11.3 Å apart. There, at one mean-value k-point, away from Γ, VASP relaxed ten defect structures with PBEsol, and then, with r²SCAN+rVV10, the best at each charge that the defect held. A relaxation stops, often at its first step in the second functional, once it is predicted to gain under 4 meV more in the first or 8 meV in the second, and that gain is counted. One that runs out of steps may have up to 50 meV left. The size correction (after Kumagai and Oba) uses a static permittivity of 14.5 to 15.0 by axis.", "Only the nearest neighbours are listed, so longer bonds may be left out.", "A shallow level's depth isn't the hybrid's own, since the model takes its mass and permittivity from the study in r²SCAN.", "The remaining notes are on the crystal's structure and ground state.", "The gap in r²SCAN+rVV10 is typically 20 to 30% too narrow, by our tests.", "With spin–orbit coupling a gap in r²SCAN+rVV10 is usually too narrow, so it needn't be nearer the real one than the gap without."], "caution": "Some of these results are doubtful; see the notes after them.", "structure": {"cell": {"a": 6.127, "c": 11.804}, "sites": [["Hg", "4a", 0, 0, 0], ["Be", "4b", 0, 0, 0.5], ["Te", "8d", 0.3021, 0.25, 0.125]], "relaxed_in": "r²SCAN+rVV10", "starting_structure": "a calculated one from the Alexandria database"}, "values": {"host_band_gap_eV": 2.12, "stable_charges": [1, 0], "transition_levels": [{"charges": "+1/0", "above_valence_band_eV": 2.11, "below_conduction_band_eV": 0.02, "kind": "shallow donor"}]}, "ground_state": {"method": "r²SCAN+rVV10", "program": "our DFT code", "energy_above_hull_meV_per_atom": 13, "magnetic_order": "none"}, "notes_on_the_results": {"notes": ["VASP then ran DD-RSH-CAM on two of the defect's structures and on the perfect cell, with the atoms held. Those are the states that were stable in r²SCAN or might become so, and the hybrid hasn't tested any other charge. The valence-band top is the perfect cell's highest level, moved by r²SCAN's step from its k-point to the true top, and the gap of 2.1 eV is DD-RSH-CAM's by our DFT code. These values leave out spin–orbit coupling, which narrows the ground state's gap by 0.27 eV. DD-RSH-CAM's share of exact exchange falls from 100% at short range to 11% at long range, which is the inverse of the crystal's electronic permittivity, and is half way between at 0.4 Å.", "As the Fermi level rises through the gap, the defect's charge goes from +1 to 0. (+1/0) is shallow: no deeper state of its electron was found, and a hydrogen-like model with a calculated band mass of 0.29 free-electron masses binds it by roughly 0.018 eV. No negative state was found to be stable in the gap.", "Counting from the valence-band top, the study from r²SCAN+rVV10's energies, in HSE06's gap of 1.9 eV, has (+1/0) shallow, about 0.018 eV from the conduction-band bottom by a hydrogen-like model.", "At a charge of +1, it has 4 Te at 2.60 Å, where Be had 4 Te at 2.45 Å.", "In DD-RSH-CAM some of the charge is in a band at a charge of 0, so that state is left out.", "At a charge of −1 the extra electrons spread widely from each of the search's usual starting structures that settled in PBEsol, whose conduction band lies too low. So four distorted starting structures were relaxed again at a k-point where that band lies 0.24 eV higher. None gave a settled structure with those electrons localised in the gap. A DX centre isn't ruled out.", "These further numbers aren't settled. A state at a charge of 0 isn't counted, since some of the charge is in a band. If it is counted, then by DD-RSH-CAM's own states, at +1 and 0, (+1/0) lies 0.08 eV below the conduction-band bottom. The energy of so spread an electron depends on the cell. At its one k-point, the perfect crystal's lowest empty level lies 0.29 eV above the conduction-band bottom, and the electron gains up to 0.18 eV by exchange with itself."]}, "run_times": {"this_property": ["Our DFT code, r²SCAN DFPT permittivity and Born charges with their ground state (8 atoms, 5×5×5 k-mesh, 7×7×7 k-mesh for the density and further k-points of its own for the field's response): 41 s on 16 vCPUs (AMD EPYC).", "Our DFT code, RPA@r²SCAN dielectric matrix at one q-point with its ground state (8 atoms, 4 k-points, 924 empty bands, 150 eV screening cutoff): 22 s on 16 vCPUs (AMD EPYC).", "Our DFT code, DD-RSH-CAM single point (8 atoms, 75 k-points): 51 s on 16 vCPUs (AMD EPYC).", "Our DFT code, DD-RSH-CAM's screened stand-in single point with band energies (8 atoms, 75 k-points, bands at 3 k-points): 77 s on 16 vCPUs (AMD EPYC).", "Our DFT code, r²SCAN single point, 2 runs (8 atoms): 9 s (75 k-points) and 15 s (200 k-points) on 4 vCPUs (AMD EPYC).", "Our DFT code, r²SCAN single point with band energies, 3 runs (8 atoms): from 8 s (5×5×5 k-mesh, bands at 4 k-points) to 14 s (75 k-points, bands at 19 k-points) on 4 vCPUs (AMD EPYC), summing to 36 s.", "Our DFT code, HSE06 single point with band energies (8 atoms, 75 k-points, bands at 3 k-points): 49 s on 16 vCPUs (AMD EPYC).", "Our DFT code, r²SCAN DFPT Γ-point phonons, permittivity and Born charges with their ground state (8 atoms, 5×5×5 k-mesh, 7×7×7 k-mesh for the density and further k-points of its own for the field's response): 84 s on 16 vCPUs (AMD EPYC).", "pydefect, finite-size charge corrections, 10 runs: 2 to 3 s each on 4 vCPUs, summing to 23 s.", "Its runs, timed or not, include those on the perfect crystal, and the semilocal search for the defect's structures."]}}